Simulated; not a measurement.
{"formula": "C14H16N2", "space_group": "P2_1/c", "property": "Bader charges", "method": {"name": "r²SCAN+rVV10, with Bader's analysis of the density", "program": "our DFT code", "known_error": "In our tests on over 100 crystals, our DFT code's and VASP's mean charges of an element differed by 0.01 e in the median, and by about 0.3 e at most, in perchlorates, where our DFT code's match a calculation with all the electrons."}, "notes": ["Sites are numbered by element in the order of the structure's list, and are given only where an element's atoms differ by 0.05 e or more.", "A Bader charge is not an oxidation state: in a salt it's usually smaller, and in an alloy it also counts how the atoms share the space.", "Our own script averages the atoms' charges, and gives any maximum of the density on a bond between two like atoms of a non-metal or metalloid to those atoms.", "The remaining notes are on the crystal's structure and ground state.", "In a crystal of molecules, the gap in r²SCAN+rVV10 was typically 35 to 45% narrower than by G₀W₀ in our tests."], "values": {"mean_charges_e": {"C": 0.09, "H": 0.09, "N": -1.29}, "charges_of_unlike_sites_e": {"C1": -0.06, "C2": -0.06, "C3": -0.06, "C4": -0.06, "C5": 0.47, "C6": -0.05, "C7": 0.41, "H1": 0.03, "H2": 0.07, "H3": 0.03, "H4": 0.03, "H5": 0.02, "H6": 0.44, "H7": 0.02, "H8": 0.04}, "mean_basin_volumes_Å3": {"C": 10.4, "H": 6.1, "N": 13.4}}, "structure": {"cell": {"a": 5.795, "b": 7.575, "c": 12.275, "beta": 89.46}, "sites": [["C", "4e", 0.0243, 0.2117, 0.2457], ["C", "4e", 0.0407, 0.1697, 0.1354], ["C", "4e", 0.1945, 0.1612, 0.3184], ["C", "4e", 0.2336, 0.076, 0.0986], ["C", "4e", 0.3895, 0.0668, 0.2816], ["C", "4e", 0.4058, 0.0266, 0.1697], ["C", "4e", 0.4239, 0.5582, 0.037], ["H", "4e", 0.0947, 0.7084, 0.4199], ["H", "4e", 0.1237, 0.7155, 0.724], ["H", "4e", 0.1748, 0.1945, 0.4039], ["H", "4e", 0.249, 0.0401, 0.0133], ["H", "4e", 0.2436, 0.5439, 0.0133], ["H", "4e", 0.3082, 0.0569, 0.6838], ["H", "4e", 0.4704, 0.6969, 0.0238], ["H", "4e", 0.4445, 0.0463, 0.8589], ["N", "4e", 0.4395, 0.5128, 0.1505]], "relaxed_in": "r²SCAN+rVV10", "starting_structure": "a measured one from the Crystallography Open Database"}, "ground_state": {"method": "r²SCAN+rVV10", "program": "our DFT code", "energy_above_hull_meV_per_atom": 140, "magnetic_order": "none"}, "notes_on_the_results": {"notes": ["The remaining notes are on the crystal's structure and ground state.", "Its volume ends 8% smaller than in the measured structure from which it began. The calculation leaves out thermal and zero-point expansion."]}, "run_times": {"this_property": ["Our DFT code, r²SCAN+rVV10 single point with Bader charges (64 atoms, 80 k-points): 27 s on 16 vCPUs (AMD EPYC)."]}}